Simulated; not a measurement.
{"formula": "Mg2Rh4GaSi", "space_group": "P4/mmm", "property": "optical response and colour of a metal", "method": {"name": "r²SCAN", "program": "dft", "known_error": "In our tests on 21 metals, its reflectance near 633 nm missed the measured one by 4 percentage points in the median, but by 19 to 28 in copper, TiN and AuAl₂, and in an earlier test by 38 in VN."}, "notes": ["The spectrum is that of independent particles, without local fields or spin–orbit coupling. The free electrons' damping isn't calculated, but taken as 0.1 eV. The transitions between bands are smeared by 0.1 eV, and their lifetimes, which would smooth peaks and dips, are left out.", "A reflectance is a flat surface's at normal incidence, and the colour is that of its mirror reflection in daylight. They and ε are means over polarisations. The film is free-standing and has that mean ε, and the sunlight is AM1.5G. The sphere is far smaller than the wavelength, and a value for a range is a mean over photon energy.", "The lowest plasmon is taken as the first energy at which ε₁ rises through zero with an ε₂ under 2, or under 5 if that zero is sharp. The strongest peak of energy loss can lie far higher. Over 8 eV ε₁ often grazes zero, so the plasmon can be many eV wide, and another zero could have counted. Its energy hasn't been tested against measurement."], "structure": {"cell": {"a": 4.236, "c": 6.018}, "sites": [["Mg", "1a", 0, 0, 0], ["Mg", "1d", 0.5, 0.5, 0.5], ["Rh", "4i", 0, 0.5, 0.2421], ["Ga", "1b", 0, 0, 0.5], ["Si", "1c", 0.5, 0.5, 0]], "relaxed_in": "r²SCAN", "starting_structure": "a guess, made by putting other elements into another crystal's structure, and relaxing or resizing it with learned potentials"}, "values": {"unscreened_plasma_energy_of_free_electrons_eV": 4.76, "least_unscreened_plasma_energy_over_polarisations_eV": 4.69, "polarisation_of_plasmon_and_onset": "none, as they are those of the mean ε", "lowest_plasmon_eV": 19.18, "interband_onset_eV": null, "reflectance_percent": {"450 nm": 50, "550 nm": 49, "633 nm": 52, "650 nm": 52}, "permittivity_at_633_nm": {"ε1": 0.38, "ε2": 18}, "interband_ε2": {"0.5 eV": 14, "0.75 eV": 17, "1 eV": 20, "1.25 eV": 24, "1.5 eV": 23, "2 eV": 18, "3 eV": 10, "5 eV": 4.9}, "colour_CIELAB": {"L*": 76, "a*": 0, "b*": 1, "C*": 1}, "sunlight_absorbed_by_an_opaque_piece_percent": 46, "daylight_through_a_10_nm_film_percent": 27, "width_of_hyperbolic_range_eV": 0.0, "absorption_of_a_small_sphere_in_water_um2_per_um3": {"400 to 700 nm": 18, "700 to 1350 nm": 5.9}, "mean_interband_ε2_from_800_to_2500_nm": 20}, "ground_state": {"method": "r²SCAN", "program": "dft", "energy_above_hull_meV_per_atom": 0, "magnetic_order": "none"}, "notes_on_the_results": {"notes": ["The free electrons' plasma energy is 4.76 eV (4.8 across c and 4.7 along c). The mean ε₁ first rises through zero at 0.94 eV, but with an ε₂ of 22 that is too damped to count as a plasmon. The lowest zero that is sharp, or has little loss, is the plasmon at 19.18 eV.", "Up to 8 eV, the mean ε₂ of the transitions between bands has local peaks of 24 at 1.3 eV and 9.5 at 5.5 eV. It is already over 1 at 0.3 eV, the lowest energy that is looked at, so no onset is given. A clear window, in which it stays under 1 just above the plasmon, is looked for only where the plasmon lies under 5 eV.", "Between 0.5 and 5 eV, a small sphere of it in water absorbs with its most prominent peak at 4.48 eV, where its cross-section for each volume is 60 μm² per μm³ and ε is −0.10 + 5.8i. The sphere's plasmon needs ε₁ near −3.5 and a small ε₂.", "From 5.54 eV to 5.69 eV, ε₁ is negative for one polarisation and positive for another, and that is the widest of several such stretches. But to count as hyperbolic it has to be larger in size than ε₂ in both, and no such range is 0.05 eV wide. Within that stretch it comes nearest at 5.60 eV, where ε is 0.63 + 8.7i across c and −0.54 + 7.9i along c."]}, "run_times": {"this_property": ["r²SCAN single point with independent-particle optics (8 atoms, 500 k-points, 55 empty bands): 9.6 min on 4 vCPUs (AMD EPYC)."]}}